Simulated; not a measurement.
{"material": "amorphous Si₇₁B₂₃Zr₆ oxide", "family": "silicate glasses and oxynitrides", "design": {"base": "Si", "second": "B", "second_percent": 23, "third": "Zr", "third_percent": 6, "fourth": null, "fourth_percent": 0, "nitrogen": 0}, "nominal_atomic_percent": {"B": 7.97, "O": 65.34, "Si": 24.61, "Zr": 2.08}, "method": "One cell of this glass, which learned potentials quenched from the melt and DFT then relaxed. One cell's values scatter about the glass's. Springs kept the hot anions from pairing. So fast a quench leaves more disorder than a real glass has, and the composition may really crystallise or unmix. VASP then calculated the cells in r²SCAN+rVV10 at one k-point, without spin. A cell counts as relaxed if no force is over 0.15 eV/Å. A learned potential proposes how the ions follow a strain or a field, and directions in which it slides are pinned. That can leave one cell's modulus a fifth too high. The moduli are Voigt's averages, an upper bound. Neighbours are counted within 1.32 times the cation's usual distance to its three nearest anions, and their means are over the cations. The mean bond length averages each kind of bond's median. The formation energy is from the elements' crystals and molecules, whose runs had their own cutoff and k-meshes, with no correction. The electrons' responses are plain r²SCAN's. The spectrum is of independent electrons on a finer mesh, with the empty bands raised by HSE06's shift. Tauc's line is fitted where α is 30,000 to 100,000 per cm, and no gap is given where it ends well below the cells' lowest transitions. The index is at 633 nm, from ε∞ in a finite field, with that spectrum's dispersion.", "check_against_measurements": {"summary": "Against measurements on dense films and bulk glasses of oxides and oxynitrides, this method's mean error, and its root-mean-square error in a change, were: density 1% low and 5% (45 cases); Young's modulus 18% low and 21% (29 cases); index 1% high and 3% (34 cases); dielectric constant κ 3% low and 37% (76 cases); Tauc gap 13% low and 23% (31 cases, and 1 with no value). Over amorphous materials of all sorts, they were 1% high and 2% for 50 bond lengths, and 1% high and 13% for 53 coordination numbers. No formation energy or thermal conductivity was compared.", "properties": {"density": {"bar": "met", "least_change_taken_as_resolved": "12%"}, "Young's modulus": {"bar": "missed, with an error in a change of 21% (23% among films), against a bar of 11% and 64% for predicting no change", "least_change_taken_as_resolved": "26%"}, "refractive index": {"bar": "missed, with an error in a change of 4.1% among films, against a bar of 3.5% and 19% for predicting no change", "least_change_taken_as_resolved": "7%"}, "dielectric constant κ": {"bar": "missed, with an error in a change of 37% (45% among films), against a bar of 15% and 90% for predicting no change", "least_change_taken_as_resolved": "57%"}, "Tauc gap": {"bar": "missed, with an error in a change of 23%, against a bar of 9% and 39% for predicting no change", "least_change_taken_as_resolved": "26%"}, "mean bond length": {"bar": "missed, with an error in a change of 2.7% among films, against a bar of 2% and 22% for predicting no change", "least_change_taken_as_resolved": "4%"}, "mean coordination number": {"bar": "missed, with an error in a change of 13% (15% among films), against a bar of 10% and 69% for predicting no change", "least_change_taken_as_resolved": "17%"}}}, "atoms_in_the_cell": {"B": 8, "O": 66, "Si": 25, "Zr": 2}, "density_g_per_cm3": 2.338, "youngs_modulus_gpa": 49.486, "mean_coordination": 3.829, "mean_bond_length_angstrom": 1.6, "formation_energy_ev_per_atom": -2.899, "static_dielectric_constant": 4.219, "refractive_index": 1.503, "tauc_gap_ev": 6.379, "bulk_modulus_gpa": 24.377, "shear_modulus_gpa": 21.3, "electronic_dielectric_constant": 2.232, "hse06_gap_between_levels_at_gamma_ev": 6.546, "failures": [], "structure_from_the_learned_potential": {"cubic_cell_side_angstrom": 11.332, "positions_angstrom": {"B": [[1.41, 0.178, 6.027], [10.947, 5.887, 2.974], [8.452, 9.515, 8.756], [10.692, 1.462, 9.034], [0.895, 4.019, 2.371], [2.745, 2.519, 1.923], [2.137, 4.039, 0.213], [3.706, 1.219, 3.735]], "O": [[0.675, 8.308, 1.25], [10.444, 2.234, 7.95], [8.826, 8.325, 9.456], [4.052, 11.285, 4.071], [11.216, 9.643, 10.169], [5.047, 4.19, 4.704], [6.341, 7.306, 10.334], [4.075, 9.023, 5.275], [5.827, 0.788, 9.68], [4.833, 9.75, 9.708], [4.295, 7.537, 7.434], [5.72, 8.382, 1.887], [0.985, 1.459, 6.24], [2.842, 8.033, 9.583], [3.065, 7.633, 2.54], [6.071, 4.727, 11.024], [8.408, 5.737, 10.412], [7.373, 3.961, 8.815], [10.032, 9.532, 3.949], [5.174, 11.063, 6.565], [3.571, 9.12, 0.538], [6.581, 10.349, 0.351], [2.674, 11.137, 6.345], [0.44, 0.645, 9.058], [1.696, 4.486, 10.345], [6.989, 4.795, 6.29], [7.51, 6.539, 8.123], [0.562, 10.604, 5.481], [2.787, 4.192, 6.139], [11.026, 6.513, 10.884], [9.813, 0.689, 5.919], [2.738, 6.726, 5.492], [10.454, 3.265, 5.591], [3.558, 1.563, 2.397], [2.19, 6.051, 7.962], [1.257, 4.702, 1.161], [7.242, 5.488, 3.777], [7.644, 0.912, 7.188], [1.316, 9.214, 3.586], [10.612, 3.815, 11.082], [9.815, 1.513, 10.087], [1.661, 2.958, 2.679], [7.304, 10.101, 9.14], [4.38, 6.543, 0.634], [10.002, 1.727, 1.341], [9.429, 4.851, 7.436], [0.72, 0.404, 0.364], [7.954, 10.268, 5.373], [0.707, 6.639, 3.21], [8.281, 8.29, 0.814], [9.515, 5.735, 5.059], [4.327, 5.843, 9.446], [0.452, 5.438, 6.2], [9.147, 10.038, 7.707], [11.154, 4.5, 3.001], [5.405, 6.732, 5.205], [0.113, 0.199, 2.976], [7.598, 9.944, 2.782], [9.981, 10.327, 1.13], [3.485, 2.153, 4.69], [9.686, 6.357, 2.663], [8.119, 7.853, 4.266], [2.38, 10.597, 10.02], [8.149, 3.168, 11.299], [2.963, 3.081, 0.659], [4.832, 2.704, 6.923]], "Si": [[7.829, 5.021, 7.638], [0.14, 10.242, 3.977], [4.222, 7.953, 1.449], [8.602, 6.373, 3.899], [8.423, 9.434, 4.068], [10.765, 1.903, 6.393], [1.462, 7.964, 2.596], [7.794, 7.048, 9.644], [7.087, 9.2, 1.417], [8.625, 11.132, 6.563], [2.03, 5.587, 6.42], [9.637, 2.533, 11.321], [3.383, 9.383, 10.293], [0.252, 5.08, 10.992], [5.281, 6.106, 10.714], [4.048, 3.311, 5.656], [10.317, 4.801, 6.081], [3.997, 10.604, 5.569], [3.406, 6.879, 8.617], [0.824, 10.94, 10.265], [4.132, 7.518, 5.82], [10.835, 0.299, 1.461], [7.518, 4.348, 10.41], [6.135, 10.605, 10.156], [6.161, 5.32, 4.99]], "Zr": [[10.306, 8.532, 0.215], [5.803, 1.168, 7.715]]}}, "structure_relaxed_by_dft": {"cubic_cell_side_angstrom": 11.291, "positions_angstrom": {"B": [[1.429, 0.199, 6.025], [10.897, 5.854, 2.947], [8.427, 9.49, 8.727], [10.637, 1.453, 8.999], [0.892, 3.99, 2.327], [2.75, 2.486, 1.875], [2.152, 4.022, 0.167], [3.717, 1.202, 3.695]], "O": [[0.681, 8.255, 1.257], [10.379, 2.225, 7.916], [8.789, 8.299, 9.43], [4.087, 11.237, 4.053], [11.158, 9.614, 10.138], [5.011, 4.176, 4.652], [6.303, 7.281, 10.318], [4.083, 9.003, 5.279], [5.794, 0.806, 9.674], [4.82, 9.704, 9.667], [4.294, 7.496, 7.419], [5.708, 8.338, 1.905], [0.99, 1.48, 6.226], [2.831, 7.988, 9.569], [3.06, 7.595, 2.568], [6.04, 4.698, 11.008], [8.372, 5.71, 10.375], [7.326, 3.936, 8.781], [9.992, 9.492, 3.978], [5.2, 11.049, 6.568], [3.562, 9.09, 0.557], [6.559, 10.31, 0.354], [2.702, 11.132, 6.328], [0.44, 0.653, 9.031], [1.696, 4.477, 10.264], [6.961, 4.772, 6.246], [7.456, 6.519, 8.099], [0.581, 10.567, 5.5], [2.743, 4.173, 6.085], [10.975, 6.488, 10.822], [9.784, 0.686, 5.868], [2.733, 6.716, 5.468], [10.404, 3.266, 5.555], [3.562, 1.532, 2.354], [2.175, 6.022, 7.929], [1.269, 4.694, 1.128], [7.203, 5.452, 3.716], [7.643, 0.946, 7.179], [1.31, 9.173, 3.599], [10.589, 3.78, 11.024], [9.759, 1.488, 10.056], [1.657, 2.924, 2.626], [7.276, 10.076, 9.102], [4.341, 6.51, 0.648], [9.972, 1.722, 1.357], [9.385, 4.854, 7.406], [0.72, 0.402, 0.381], [7.901, 10.23, 5.375], [0.697, 6.598, 3.224], [8.249, 8.247, 0.822], [9.469, 5.717, 5.007], [4.305, 5.793, 9.419], [0.434, 5.447, 6.161], [9.133, 10.02, 7.687], [11.102, 4.467, 2.949], [5.398, 6.711, 5.176], [0.122, 0.203, 3.001], [7.576, 9.929, 2.78], [9.946, 10.279, 1.159], [3.469, 2.137, 4.644], [9.644, 6.338, 2.616], [8.07, 7.822, 4.24], [2.374, 10.556, 9.99], [8.115, 3.15, 11.276], [2.965, 3.055, 0.611], [4.807, 2.724, 6.887]], "Si": [[7.781, 5.005, 7.604], [0.142, 10.204, 4.002], [4.207, 7.919, 1.47], [8.554, 6.349, 3.846], [8.381, 9.403, 4.07], [10.722, 1.907, 6.359], [1.458, 7.921, 2.614], [7.753, 7.027, 9.619], [7.06, 9.17, 1.426], [8.598, 11.106, 6.543], [2.011, 5.575, 6.383], [9.6, 2.512, 11.289], [3.375, 9.342, 10.267], [0.256, 5.057, 10.932], [5.249, 6.073, 10.692], [4.013, 3.3, 5.608], [10.265, 4.801, 6.045], [4.027, 10.586, 5.564], [3.391, 6.84, 8.592], [0.821, 10.904, 10.235], [4.131, 7.495, 5.804], [10.802, 0.295, 1.487], [7.481, 4.322, 10.382], [6.108, 10.571, 10.121], [6.134, 5.292, 4.941]], "Zr": [[10.267, 8.487, 0.224], [5.8, 1.218, 7.712]]}}, "run_times": ["melt and quench on the learned potential PET-MAD-S 1.6 (with VASP's single points, to correct its pressure), 6 runs (98 to 101 atoms): 5,434 to 7,959 s each on 4 vCPUs (AMD EPYC).", "r²SCAN+rVV10 relaxation in VASP, 6 runs (98 to 101 atoms): 257 to 678 s each on 16 vCPUs (AMD EPYC).", "r²SCAN response to a field in VASP, 4 runs (98 to 101 atoms): 942 to 2,380 s each on 16 vCPUs (AMD EPYC, Intel Xeon).", "r²SCAN+rVV10 force constants in VASP, 4 runs (98 to 101 atoms): 467 to 914 s each on 16 vCPUs (AMD EPYC).", "r²SCAN+rVV10 elastic constants in VASP, 6 runs (98 to 101 atoms): 638 to 1,311 s each on 16 vCPUs (AMD EPYC, Intel Xeon).", "HSE06 levels in VASP, 4 runs (98 to 101 atoms): 156 to 249 s each on 16 vCPUs (AMD EPYC).", "r²SCAN optical spectrum in VASP, 4 runs (98 to 101 atoms): 355 to 847 s each on 16 vCPUs (AMD EPYC, Intel Xeon).", "r²SCAN response to a field in VASP (again, by damped steps, as the Born charges had missed their sum rule) (98 atoms): 1,078 s on 16 vCPUs (Intel Xeon)."]}